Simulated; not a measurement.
{"film": "amorphous Ga–Zn oxide (Ga:Zn = 1:1)", "defect": "one H in an oxygen vacancy", "method": "Plane-wave PAW DFT in VASP 6.6.1, with the potentials In_d, Ga_d_GW, Zn, O and H, at 450 eV, in a periodic amorphous cell of about 72 metal atoms, made self-consistent at the one k-point (¼, ¼, ¼). Each run begins with a rough one in PBEsol, which in a charged cell gives a BRMIX warning, as it starts from neutral atoms. Every run is a single point at a structure that r²SCAN relaxed in our DFT code, in a cell that a learned potential had quenched. A defect's structure is a minimum from a search about one site. It needn't be the lowest there, nor its charge the stable one. The cell has one defect for about 100 O, and a uniform background cancels any charge. Its O are matched to the perfect film's by the least movement, which also names any vacant site, and a distance from the defect is from the nearest of that site and its H. r²SCAN and LAK are meta-GGAs, and HSE06 is a screened hybrid. A shift is a core electron's binding energy, as XPS sees it, less its element's mean in the perfect cell. An initial-state shift has no hole, and is that of the depth of r²SCAN's 1s level, for the metals too. A shift with the hole comes from the cost in total energy of taking an electron from one atom's O 1s, In 3d, Ga 2p or Zn 2p shell and out of the cell, while the valence electrons relax, without spin, and the atoms and the other core electrons are held. That cost less the 1s level's depth is set against its mean over eight O, or two atoms of that metal, drawn at random from the perfect cell, and the difference is added to the initial-state shift. A defect's cell is aligned with the perfect one on the levels of the half of the atoms that lie furthest from the defect. The atoms described are any hydroxyl's O, the nearest metal to any H on metal and, where electrons are trapped, the nearby metal or pair of metals whose spheres gain most s electrons in r²SCAN. Beside an H, those must also match the metals that hold the electrons in our DFT code. If that leaves no O or no metal, the most changed one is added, which is that within 4 Å whose 1s level the defect moves most, up or down. In, Ga and Zn count as bonded to O within 2.65, 2.35 and 2.5 Å, and to H within 2.45, 2.2 and 2.25, and H to O within 1.3.", "film's_making": "The film is modelled by 8 cubic, periodic and stoichiometric cells of 162 atoms, with no surface and no hydrogen of their own. A learned potential cooled each from a melt, at 10 K/ps from 1,900 to 700 K, at no pressure. r²SCAN relaxed the cells to zero pressure, though a cube keeps a shear stress of about 1 GPa, and aged them: it put a vacancy (neutral, and +2) or a proton at each O, or a hydride beside each metal atom, relaxed, undid that and relaxed again, and kept any form that was over 0.04 eV lower with no O–O or metal–metal bond. A wider search can still find lower ones. A sputtered or ALD film isn't made so, and its structure may differ.", "known_errors": "An initial-state shift can have the wrong sign beside a defect: in our first 450 or so defects, r²SCAN's hole added 0.4 to 1.0 eV at a hydroxyl, and took 0.3 to 1.0 eV from a metal with trapped electrons, 0.2 ± 0.1 from a hydride's metal and 0.1 ± 0.2 from an O beside a vacancy. Beside a charged defect that was alone, with no free carriers, the shifts would be roughly 0.2 eV higher for each positive charge and lower for each negative one, which can be 100% of them, and that isn't added. The few drawn atoms leave the zero of the shifts with a hole unsure by about 0.04 eV, or 8% of a shift of 0.5 eV. In five defects' cells, a cutoff of 600 eV or four k-points moved r²SCAN's shifts by at most 0.01 eV, or 2% of their mean size. Between gases, such shifts were within about 5% of those of PySCF with all electrons, though each metal had only two or three gases. No larger cell was tried, and no second code has repeated a film.", "lab_check": "Against hydroxyls' measured O 1s shifts in eight crystalline hydroxides and oxyhydroxides, r²SCAN's were 14% (0.16 eV) off on average, mostly too small, which passes our bar of 25%. LAK's and HSE06's were 12% off. In amorphous InGaZnO₄, ZnGa₂O₄ and ZnAl₂O₄, seven separations of O 1s from a metal's line, less the same in that metal's own oxide, were 92% (0.23 eV) off in r²SCAN, which misses that bar, though the sources themselves scatter by 0.1 to 0.3 eV. The shifts of metal–metal bonds in GaSe and InSe had the right sign and were 33% too small, but are too few for a test. No shift at a vacancy or a hydride was checked.", "series": "XPS shifts: single H atoms in oxygen vacancies in amorphous Ga–Zn oxide (Ga:Zn = 1:1)", "cell": {"name": "cell 3, site 78", "atoms_with_no_defect": "Ga36 Zn36 O90", "side_Å": 12.71, "film's_density_g/cm³": 5.17}, "charge": "+1", "hydrogen_is": "H on metal", "metals_about_the_vacant_site_in_the_perfect_film": "GaZn2", "atoms_within_4_Å_of_the_defect_or_described_below,_by_their_numbers_in_this_cell,_xyz_in_Å": "the vacant site: 0.03 -0.09 0.25; H 161: 0.00 0.00 0.00; Ga 19: -0.70 1.47 0.00; Zn 46: 1.37 -0.78 -1.06; Zn 56: -1.52 -1.25 1.33; O 114: -0.60 -0.54 2.91; O 104: -2.28 1.43 -0.91; O 98: -0.98 2.06 1.82; Zn 69: 0.53 1.06 2.85; O 105: 1.92 1.68 1.65; O 121: 0.28 2.86 -0.64; O 128: 2.26 0.75 -1.98; O 90: 0.61 -1.03 -2.87; O 94: 2.32 -2.16 -0.25; O 155: -1.52 -2.88 0.46; O 86: -3.00 0.00 1.45; Zn 47: 1.89 3.20 0.45; Ga 2: -2.73 1.62 2.29; Ga 20: 3.56 0.91 1.73", "atoms": [{"line": "O 1s of atom 94", "is": "the most changed O within 4 Å", "neighbours_(and_how_many_O_each_metal_has)": "Ga at 1.84 Å (4 O), Zn at 1.87 Å (3 O), Zn at 1.91 Å (4 O)", "from_the_defect_Å": 3.13, "in_the_perfect_film": "Ga at 1.81 Å (4 O), Zn at 1.89 Å (4 O), Zn at 1.90 Å (4 O)", "moved_from_there_Å": 0.11, "initial-state_shift_in_r²SCAN_eV": -0.54, "of_which_the_change_from_the_perfect_film_eV": 0.41, "shift_with_the_hole_eV": {"r²SCAN": -0.54, "LAK": -0.55, "HSE06": -0.57}}, {"line": "Ga 2p of atom 19", "is": "the nearest metal to an H on metal", "neighbours": "O at 1.82, 1.83 and 1.93 Å; H at 1.63 Å; nearest metal Ga at 3.05 Å", "from_the_defect_Å": 1.63, "in_the_perfect_film": "O at 1.79, 1.82, 1.83 and 1.96 Å; nearest metal Zn at 2.99 Å", "moved_from_there_Å": 0.06, "initial-state_shift_in_r²SCAN_eV": 0.65, "of_which_the_change_from_the_perfect_film_eV": 0.9, "shift_with_the_hole_eV": {"r²SCAN": 0.51, "LAK": 0.47, "HSE06": 0.55}}], "other_atoms_within_4_Å": {"columns": "the atom (and its neighbours), its distance from the defect in Å, its initial-state shift in r²SCAN, and the change in that from the perfect film, in eV", "rows": ["Zn 46 (3 O and 1 H, was 4 O) 1.90 0.46 1.26", "Zn 56 (3 O, was 4 O) 2.22 0.62 1.18", "O 114 (GaZn2) 2.77 0.01 0.41", "O 104 (Ga2Zn) 2.84 0.13 0.26", "O 98 (Ga2Zn2) 2.85 0.86 0.34", "Zn 69 (4 O) 2.88 0.30 0.19", "O 105 (GaZn2) 2.94 -0.16 0.16", "O 121 (Ga2Zn) 2.95 0.11 0.15", "O 128 (Ga2Zn) 3.10 -0.26 0.31", "O 90 (GaZn2) 3.11 -0.46 0.29", "O 155 (Zn3) 3.20 -0.46 0.34", "O 86 (GaZn2, was Ga2Zn2) 3.27 0.09 0.23", "Zn 47 (4 O) 3.74 -0.10 0.08", "Ga 2 (4 O) 3.84 0.40 0.16", "Ga 20 (4 O) 3.95 -0.25 0.06"]}, "initial-state_shifts_in_r²SCAN_of_the_cell's_89_O": {"mean_change_from_the_perfect_film_of_the_10_within_4_Å_eV": 0.29, "greatest_eV": {"here": 1.19, "at_the_same_sites_in_the_perfect_film": 1.06}, "number_over_+0.8_eV": {"here": 7, "at_the_same_sites_in_the_perfect_film": 5}}, "rough_addition_to_the_shifts_beside_the_defect_if_it_were_alone,_with_no_background_or_free_carriers,_as_a_point_charge_in_the_film's_calculated_static_permittivity_eV": 0.24, "mean_seconds_for_one_hole_on_16_vCPUs,_with_the_last_two_starting_from_r²SCAN's_orbitals": {"the start in PBEsol": 278, "r²SCAN": 323, "LAK": 336, "HSE06": 2622}, "run_times": ["r²SCAN ground state, with core levels and field gradients, in VASP, 2 runs (162 atoms): 385 to 547 s each on 16 vCPUs (AMD EPYC, Intel Xeon).", "single points with a core hole in r²SCAN, then LAK, then HSE06, in VASP, 2 runs (162 atoms): 3,066 to 4,057 s each on 16 vCPUs (AMD EPYC).", "LAK ground state, with core levels and field gradients, in VASP (162 atoms): 606 s on 16 vCPUs (Intel Xeon).", "HSE06 ground state, with core levels and field gradients, in VASP (162 atoms): 3,163 s on 16 vCPUs (Intel Xeon)."]}